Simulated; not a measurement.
{"formula": "Ca4Rh7Bi6", "space_group": "Im-3m", "property": "relaxed structure and formation energy", "method": {"name": "r²SCAN", "program": "dft", "known_error": "On compounds other than oxides and halides in our tests, it missed measured formation enthalpies by 0.06 eV per atom and volumes by 1.6% on average. Its competing phases and elements may have used any of our builds. Put on one zero, their energies agreed within 0.13 meV per atom in nine of ten, but about one magnetic run in fifty ended in another state."}, "notes": ["A learned potential took the relaxation's first steps, and DFT finished it. No distortion of lower symmetry was looked for, except any that an order of spins or orbitals brings, so the crystal may be unstable against one.", "The values with spin–orbit coupling rest on a further run, with no atom moved. All the others leave it out. In our tests on four compounds of Pb, formation energies lay 0.12 eV per atom below measured enthalpies on average without the coupling, and 0.03 below with it.", "The hull is built from a list of measured and predicted phases of these elements, in the same method. Most of those were relaxed by a learned potential and then loosely by DFT, which in a few left the potential's cell as it was.", "In our tests the cohesive energies of 22 transition metals missed by 0.4 eV per atom on average, and a compound carries its elements' errors in proportion.", "Without spin–orbit coupling, which lowers free atoms of Tl, Pb, Bi and Po, the cohesive energy is too high.", "The states at the Fermi level are averaged over about 0.1 eV.", "A label such as Rh1 counts that element's sites, in the structure's order.", "The formation energy is relative to fcc Ca, fcc Rh and rhombohedral Bi.", "Our list of phases has no other structure of this formula, so none was compared."], "values": {"formation_energy_eV_per_atom": -0.555, "energy_above_hull_meV_per_atom": 0, "cohesive_energy_eV_per_atom": 4.09, "band_gap_eV": 0.0, "states_at_fermi_level_per_eV_per_atom": 0.36, "unenhanced_sommerfeld_coefficient_mJ_per_K2_per_mol_of_atoms": 0.85, "density_g_per_cm3": 9.9, "volume_Å3_per_atom": 21.06, "magnetic_order": "none", "formation_energy_with_spin_orbit_eV_per_atom": -0.514, "band_gap_with_spin_orbit_eV": 0.0, "states_at_fermi_level_with_spin_orbit_per_eV_per_atom": 0.37, "dimensions_of_bonding": 3, "is_polar": false, "nearest_neighbours_Å": {"Rh–Bi": 2.77, "Ca–Rh": 3.16}, "neighbours": {"Ca": "6 Rh at 3.16 Å and 6 Bi at 3.22 Å [distorted cuboctahedron]", "Rh1": "6 Bi at 2.83 Å [octahedron]", "Rh2": "4 Bi at 2.77 Å, 4 Rh at 3.16 Å and 4 Ca at 3.16 Å", "Bi": "5 Rh (4 at 2.77 and 1 at 2.83 Å), 4 Ca at 3.22 Å and 1 Bi at 3.28 Å"}, "lowest_mixture_of_other_formulas": [{"formula": "CaRhBi", "space_group": "Pnma", "share_of_atoms": 0.706, "formation_energy_eV_per_atom": -0.647, "structure_is_from": "OQMD"}, {"formula": "RhBi", "space_group": "P6_3/mmc", "share_of_atoms": 0.235, "formation_energy_eV_per_atom": -0.192, "structure_is_from": "the Materials Project"}, {"formula": "Rh", "share_of_atoms": 0.059}], "energy_above_that_mixture_meV_per_atom": -53}, "structure": {"cell": {"a": 8.947}, "sites": [["Ca", "8c", 0.25, 0.25, 0.25], ["Rh", "2a", 0, 0, 0], ["Rh", "12d", 0.25, 0, 0.5], ["Bi", "12e", 0.3166, 0, 0]], "relaxed_in": "r²SCAN", "before_relaxation": {"source": "a calculated one from the Alexandria database", "space_group": "Im-3m", "cell": {"a": 9.013}, "sites": [["Ca", "8c", 0.25, 0.25, 0.25], ["Rh", "2a", 0, 0, 0], ["Rh", "12d", 0.25, 0, 0.5], ["Bi", "12e", 0.3158, 0, 0]]}}, "notes_on_the_results": {"notes": ["The relaxed crystal is itself among the listed phases, one from Alexandria.", "No lower state came from starting with parallel or opposed spins."]}, "run_times": {"relaxation_and_ground_state": ["The learned potential PET-MAD, first guess at the structure, which DFT may not use (17 atoms): 11 s on 4 vCPUs (AMD EPYC).", "r²SCAN single point, 8 runs (17 atoms): from 10 s (5×5×5 k-mesh, light settings) to 23 s (7×7×7 k-mesh) on 4 vCPUs (AMD EPYC), summing to 2.0 min.", "r²SCAN single point, 2 runs (34 atoms, spin-polarised, light settings): 16 s (54 k-points) and 36 s (64 k-points) on 16 vCPUs (AMD EPYC).", "r²SCAN relaxation (17 atoms, 5×5×5 k-mesh, 4 steps): 8 s on 16 vCPUs (AMD EPYC).", "r²SCAN single point with band energies (17 atoms, 5×5×5 k-mesh, bands at 47 k-points): 14 s on 16 vCPUs (AMD EPYC).", "r²SCAN single point with density of states (17 atoms, 4×4×4 k-mesh, 8×8×8 k-mesh for the density of states): 20 s on 4 vCPUs (AMD EPYC).", "r²SCAN+SOC single point with density of states (17 atoms, 4×4×4 k-mesh, 8×8×8 k-mesh for the density of states): 25 s on 16 vCPUs (AMD EPYC).", "Together these used 37 vCPU-minutes."]}}